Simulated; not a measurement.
{"material": "amorphous SiO₂/largely crystalline HfO₂ with an oxide layer of 50% Mg and 50% V, at 3.6×10¹⁴ cations/cm²", "family": "thinner and thicker dipole layers between amorphous silica and largely crystalline hafnia", "design": {"dopant": "V", "codopant": "Mg", "share": 50, "cations": 4}, "added_cations_1e14_per_cm2": {"Mg": 1.81, "V": 1.81}, "method": "Learned potentials made this structure. NEP89 quenched the two films, and PET-MAD relaxed them, and then, with every mass set to 25 u, melted the middle of the stack at 5000 K, held it at 3200 K for 4.5 ps, cooled it to 1400 K in 9 ps and then to 100 K, and relaxed it. r²SCAN at 500 eV (PAW, Γ point, dipole correction) then relaxed it for up to 12 steps, towards 0.12 eV/Å. Atoms tagged 0 stayed where the potentials put them, and those tagged 2 moved as one body. The undoped stacks' and crystalline oxides' values were calculated beforehand in the DFT code, with the same PAW files. A threshold shift is the vacuum step of a blank, which is the same stack with a layer of HfO₂, less this stack's. The blank's layer has as many cations as this one. What HSE06 adds to the blank is taken from a blank with eight. No cell was tested for whether bonds still join the silica to the hafnia.", "check_against_measurements": "At this dose the method failed its check. With La, Al and Y, mean shifts from the blank were 0.165 V off, where predicting no shift gives 0.166, though the three came out in the measured order. From the stack with no layer, which wasn't the check's zero, they were 0.05 V off. The measured values were interpolated or scaled from other doses, and the other elements and quantities are unchecked at this one. Measured with Mg alone, in other stacks: −0.2 V (Ritzenthaler et al., ICICDT 2015) and −0.5 V (Sato et al., VLSI Symposium 2008), both at unknown doses. No measured shift was compared for V.", "limits": "There is no silicon channel, gate metal or fixed charge, and the layer was put at the interface by hand. The potentials have no explicit long-range electrostatics. PET-MAD's energies favour large dipoles more than r²SCAN's do, so it probably exaggerates differences between layers. The slab's free faces can set its gap. The melt's height is fixed by an assumed volume for each oxide, which the added thickness mostly repeats.", "note": "This is one small glass. Its step scatters from glass to glass by 0.6 to 1.2 V, depending on the layer, so only the mean of many is a prediction. A state's shares are as the DFT code divides it among the atoms, and another division would give other shares.", "zero_of_the_shifts": "The blank only adds HfO₂ to HfO₂, which should shift nothing, yet its vacuum step lies 0.21 ± 0.05 V from that of the stack with no layer, for an unknown cause. So the zero of these shifts is unsure by about that much, and those from the blank were mostly more negative than the measured ones. This layer's mean shift is negative from the blank and positive from the stack with no layer, so the calculation doesn't show which way it moves a threshold.", "threshold_shift_of_all_cells_V": {"mean": -0.188, "standard_error": 0.069, "cells": 125, "mean_from_the_stack_with_no_layer": 0.022}, "r2SCAN": {"vacuum_step_hafnia_less_silica_eV": -1.004, "slab_gap_eV": 2.233, "highest_filled_state_shares": {"O": 0.94, "Si": 0.01, "Hf": 0.05, "Mg": 0.0, "V": 0.0}, "lowest_empty_state_shares": {"O": 0.28, "Si": 0.02, "Hf": 0.01, "Mg": 0.0, "V": 0.69}, "threshold_shift_V": 0.49, "largest_force_left_eV_per_angstrom": 0.094, "dopants": {"Mg": {"effective_coordination_number": 4.14, "oxygen_bond_angstrom": 1.992, "share_of_its_oxygens_on_Si": 0.57, "share_of_its_oxygens_on_Hf": 0.57}, "V": {"effective_coordination_number": 3.89, "oxygen_bond_angstrom": 1.699, "share_of_its_oxygens_on_Si": 0.5, "share_of_its_oxygens_on_Hf": 0.5}}, "Si_O_Si_bridges": 40, "oxygens_on_one_Si": 16, "O_O_bonds": 0}, "structure_from_the_learned_potentials": {"cell_angstrom": [10.5, 10.5, 28.0], "elements": "O O O Si O O Si O O Si Si Si O O Si Si O Si O Si O Si Si Si O O Si O Si O O O Si Si O O Si O O Si O O Si O O O O O O O O O O Si O Si Si O O Si O O O O O O O O Si O O O O Hf Hf O O O O O O O O Hf Hf O O Hf O O O Hf O O O O Hf Hf O O O O Hf O Hf O O O Hf O Hf Hf O O O O O Hf Hf Hf O O O Hf Hf O O Hf O Hf O O O Hf O Hf O O O O Hf O Hf O Mg V O O O V Mg O O O O", "tags": "01101111001111000100001000001101110101111011110100001100111001111000101021211221222121121211111111222211122221221211122112212211122222112112221111111111111", "positions_angstrom": [[9.99, 1.163, 5.474], [6.032, 1.998, 10.214], [4.113, 2.438, 14.931], [6.334, 0.602, 7.264], [10.158, 8.394, 9.46], [10.152, 7.334, 13.76], [7.038, 5.762, 11.451], [0.281, 9.106, 11.92], [8.33, 4.993, 7.967], [7.31, 4.896, 9.231], [9.992, 1.879, 9.337], [3.299, 9.478, 10.847], [4.134, 0.283, 10.41], [0.064, 2.942, 10.46], [10.016, 8.405, 7.855], [2.273, 7.023, 7.084], [2.165, 5.665, 6.186], [4.044, 7.061, 9.391], [5.89, 4.426, 8.551], [10.462, 2.546, 6.264], [2.137, 4.033, 8.256], [7.879, 7.685, 6.041], [4.869, 5.91, 13.787], [8.198, 4.75, 6.35], [9.816, 9.944, 7.354], [5.176, 10.099, 6.712], [4.969, 8.501, 6.934], [7.59, 0.715, 6.246], [4.613, 1.763, 10.9], [4.204, 5.49, 9.895], [8.616, 7.689, 7.479], [4.804, 1.724, 12.527], [9.296, 6.072, 13.292], [0.416, 9.494, 10.368], [2.608, 6.528, 8.61], [6.836, 6.369, 9.936], [9.007, 10.452, 6.029], [1.605, 3.087, 12.886], [1.24, 9.187, 14.547], [7.289, 0.995, 9.954], [10.242, 5.048, 12.391], [3.49, 7.952, 6.49], [4.998, 1.383, 14.122], [7.733, 0.316, 11.306], [8.402, 2.038, 9.33], [0.971, 4.963, 15.183], [8.546, 9.016, 5.278], [8.159, 6.576, 12.269], [6.987, 0.029, 8.629], [0.841, 7.789, 7.134], [8.214, 6.169, 5.507], [1.482, 3.083, 5.903], [3.917, 7.975, 10.719], [7.204, 1.351, 16.122], [6.249, 7.796, 6.196], [5.566, 3.624, 7.152], [3.037, 4.33, 9.671], [2.952, 9.634, 12.402], [10.428, 0.475, 9.978], [2.477, 4.132, 6.671], [10.492, 2.224, 7.846], [7.641, 4.342, 10.758], [5.73, 5.625, 15.164], [1.973, 9.452, 9.936], [6.653, 1.385, 14.5], [5.664, 2.043, 7.464], [4.088, 3.887, 6.524], [4.992, 8.235, 8.523], [10.467, 8.899, 13.503], [6.736, 4.058, 6.103], [3.614, 2.925, 10.298], [9.41, 3.754, 5.92], [3.587, 0.388, 20.709], [8.979, 0.328, 18.535], [2.174, 5.644, 21.194], [8.718, 5.181, 14.481], [2.231, 8.875, 19.074], [8.795, 2.146, 22.673], [8.797, 9.142, 22.674], [10.13, 2.045, 18.535], [1.059, 0.395, 20.908], [6.31, 3.896, 20.909], [0.737, 9.146, 22.72], [3.733, 3.889, 18.653], [10.091, 0.394, 22.301], [2.895, 0.48, 17.364], [6.905, 4.408, 17.36], [2.175, 9.144, 21.194], [4.935, 2.434, 18.823], [8.796, 5.646, 22.676], [8.321, 0.237, 16.514], [8.596, 3.661, 18.525], [0.3, 0.122, 16.989], [7.67, 1.973, 19.086], [7.232, 7.094, 17.099], [9.306, 2.158, 14.012], [3.696, 7.497, 18.596], [9.653, 3.615, 15.263], [8.838, 7.389, 20.716], [3.545, 9.142, 22.667], [8.839, 0.39, 20.717], [0.736, 2.146, 22.721], [1.386, 1.84, 17.482], [2.304, 5.629, 18.966], [1.042, 8.853, 17.522], [6.311, 0.397, 20.908], [3.586, 3.892, 20.71], [1.058, 3.894, 20.906], [4.838, 7.394, 22.295], [8.099, 5.624, 19.159], [7.427, 9.146, 21.201], [2.173, 2.146, 21.193], [7.619, 9.193, 19.071], [5.984, 2.145, 22.722], [5.877, 0.975, 16.924], [0.896, 2.301, 15.551], [10.065, 9.096, 18.859], [4.838, 0.394, 22.294], [10.091, 3.894, 22.3], [2.498, 3.59, 14.738], [8.162, 2.698, 16.389], [1.06, 7.394, 20.907], [6.312, 7.396, 20.91], [1.215, 5.6, 17.085], [4.838, 3.894, 22.294], [5.985, 5.644, 22.722], [4.781, 5.778, 17.971], [3.249, 9.0, 14.163], [4.5, 10.404, 14.54], [7.425, 2.146, 21.2], [3.544, 2.143, 22.664], [3.545, 5.646, 22.665], [0.738, 5.644, 22.72], [10.091, 7.394, 22.3], [2.295, 2.49, 19.121], [8.656, 7.518, 18.615], [3.588, 7.39, 20.709], [10.364, 7.127, 17.388], [2.593, 3.844, 16.902], [8.836, 3.893, 20.717], [7.426, 5.645, 21.202], [5.985, 9.147, 22.722], [4.594, 0.503, 18.358], [4.368, 7.442, 13.873], [8.207, 0.839, 13.062], [6.203, 5.787, 16.847], [3.58, 4.968, 13.836], [5.781, 5.608, 12.459], [9.316, 9.92, 13.915], [0.793, 3.914, 11.675], [10.048, 0.656, 15.232], [10.11, 4.352, 17.315], [2.468, 7.405, 16.873], [4.876, 8.989, 18.403], [1.902, 4.834, 10.759]]}, "structure_after_r2SCAN": {"cell_angstrom": [10.5, 10.5, 28.0], "elements": "O O O Si O O Si O O Si Si Si O O Si Si O Si O Si O Si Si Si O O Si O Si O O O Si Si O O Si O O Si O O Si O O O O O O O O O O Si O Si Si O O Si O O O O O O O O Si O O O O Hf Hf O O O O O O O O Hf Hf O O Hf O O O Hf O O O O Hf Hf O O O O Hf O Hf O O O Hf O Hf Hf O O O O O Hf Hf Hf O O O Hf Hf O O Hf O Hf O O O Hf O Hf O O O O Hf O Hf O Mg V O O O V Mg O O O O", "tags": "01101111001111000100001000001101110101111011110100001100111001111000101021211221222121121211111111222211122221221211122112212211122222112112221111111111111", "positions_angstrom": [[9.99, 1.163, 5.474], [5.95, 2.0, 10.168], [3.968, 2.592, 14.829], [6.334, 0.602, 7.264], [10.139, 8.446, 9.462], [10.06, 7.579, 13.755], [7.055, 5.964, 11.339], [0.204, 9.27, 11.922], [8.33, 4.993, 7.967], [7.31, 4.896, 9.231], [9.924, 1.948, 9.319], [3.222, 9.467, 10.952], [4.065, 0.271, 10.498], [-0.055, 3.099, 10.376], [10.016, 8.405, 7.855], [2.273, 7.023, 7.084], [2.165, 5.665, 6.186], [4.034, 7.087, 9.399], [5.89, 4.426, 8.551], [10.462, 2.546, 6.264], [2.137, 4.033, 8.256], [7.879, 7.685, 6.041], [4.84, 6.1, 13.621], [8.198, 4.75, 6.35], [9.816, 9.944, 7.354], [5.176, 10.099, 6.712], [4.969, 8.501, 6.934], [7.59, 0.715, 6.246], [4.533, 1.78, 10.869], [4.215, 5.511, 9.886], [8.616, 7.689, 7.479], [4.697, 1.828, 12.481], [9.248, 6.347, 13.157], [0.367, 9.577, 10.362], [2.608, 6.528, 8.61], [6.854, 6.432, 9.79], [9.007, 10.452, 6.029], [1.515, 3.216, 12.714], [1.102, 9.446, 14.606], [7.236, 1.033, 9.921], [10.234, 5.304, 12.314], [3.49, 7.952, 6.49], [4.876, 1.515, 14.069], [7.698, 0.37, 11.263], [8.328, 2.103, 9.282], [0.942, 5.253, 14.883], [8.546, 9.016, 5.278], [8.177, 6.856, 12.072], [6.987, 0.029, 8.629], [0.841, 7.789, 7.134], [8.214, 6.169, 5.507], [1.482, 3.083, 5.903], [3.871, 7.987, 10.727], [7.096, 1.65, 15.966], [6.249, 7.796, 6.196], [5.566, 3.624, 7.152], [3.027, 4.374, 9.649], [2.842, 9.546, 12.503], [10.39, 0.565, 9.97], [2.477, 4.132, 6.671], [10.492, 2.224, 7.846], [7.641, 4.466, 10.79], [5.691, 5.699, 14.97], [1.93, 9.49, 9.985], [6.537, 1.62, 14.361], [5.664, 2.043, 7.464], [4.088, 3.887, 6.524], [4.992, 8.235, 8.523], [10.38, 9.141, 13.499], [6.736, 4.058, 6.103], [3.546, 2.951, 10.273], [9.41, 3.754, 5.92], [3.578, 0.716, 20.388], [8.96, 0.646, 18.256], [2.166, 5.973, 20.873], [8.583, 5.454, 14.297], [2.194, 9.163, 18.755], [8.787, 2.474, 22.353], [8.788, 9.47, 22.354], [10.109, 2.418, 18.322], [1.051, 0.723, 20.588], [6.302, 4.224, 20.588], [0.729, 9.474, 22.4], [3.735, 4.241, 18.335], [10.082, 0.722, 21.98], [2.697, 0.688, 17.087], [6.845, 4.665, 17.175], [2.167, 9.473, 20.873], [4.912, 2.787, 18.527], [8.788, 5.974, 22.355], [8.206, 0.53, 16.306], [8.588, 3.988, 18.254], [0.156, 0.538, 16.777], [7.644, 2.304, 18.785], [7.256, 7.363, 16.757], [9.198, 2.442, 13.759], [3.688, 7.875, 18.268], [9.574, 3.894, 14.992], [8.83, 7.717, 20.396], [3.537, 9.471, 22.346], [8.83, 0.718, 20.397], [0.728, 2.474, 22.401], [1.298, 2.209, 17.224], [2.282, 6.004, 18.605], [1.052, 9.286, 17.144], [6.303, 0.725, 20.588], [3.577, 4.22, 20.39], [1.049, 4.223, 20.585], [4.83, 7.723, 21.975], [8.121, 5.966, 18.842], [7.418, 9.474, 20.881], [2.165, 2.474, 20.872], [7.627, 9.492, 18.757], [5.976, 2.473, 22.401], [5.758, 1.282, 16.742], [0.805, 2.613, 15.286], [10.077, 9.423, 18.522], [4.83, 0.722, 21.973], [10.082, 4.222, 21.979], [2.451, 3.834, 14.502], [8.117, 2.987, 16.152], [1.052, 7.722, 20.587], [6.303, 7.724, 20.59], [1.164, 5.932, 16.756], [4.83, 4.223, 21.974], [5.977, 5.973, 22.402], [4.772, 6.137, 17.692], [3.178, 9.068, 14.348], [4.416, 10.531, 14.516], [7.417, 2.474, 20.88], [3.535, 2.471, 22.343], [3.537, 5.974, 22.345], [0.73, 5.972, 22.4], [10.082, 7.722, 21.979], [2.35, 2.754, 18.809], [8.683, 7.853, 18.28], [3.579, 7.719, 20.388], [10.414, 7.495, 17.04], [2.543, 4.152, 16.622], [8.827, 4.221, 20.397], [7.417, 5.974, 20.882], [5.977, 9.475, 22.401], [4.401, 0.864, 18.141], [4.362, 7.613, 13.875], [8.062, 1.035, 12.975], [6.211, 6.051, 16.598], [3.557, 5.146, 13.548], [5.786, 5.887, 12.319], [9.217, 10.168, 13.837], [0.686, 4.09, 11.563], [9.956, 0.997, 15.013], [10.113, 4.68, 17.034], [2.59, 7.91, 16.416], [4.846, 9.389, 18.163], [1.861, 4.939, 10.679]]}, "run_times": ["melt and quench of 2 cells with the learned potential PET-MAD, 64 runs (155 atoms): 1,816 to 5,618 s each on 4 vCPUs (AMD EPYC, Intel Xeon).", "r²SCAN relaxation, 128 runs (155 atoms): 90 to 798 s each on 16 vCPUs (AMD EPYC, Intel Xeon).", "HSE06 single point, 4 runs (155 atoms): 434 to 780 s each on 16 vCPUs (AMD EPYC)."]}